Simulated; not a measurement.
{"formula": "CdB5O7F3", "space_group": "Cmc2_1", "property": "spin–orbit splittings at the band edges", "method": {"name": "r²SCAN with spin–orbit coupling", "program": "dft", "known_error": "In our tests on 11 semiconductors with no atom heavier than tellurium, r²SCAN's split-off energies were typically 5% under the measured ones (in Carrier and Wei, arXiv:cond-mat/0403409), while its gaps are usually too narrow, and its spin splittings have had only one test against measurement (Sakano et al., arXiv:1205.3005)."}, "notes": ["The bands, and so the gap, were made self-consistent with spin–orbit coupling, with no atom moved.", "The remaining notes are on the crystal's structure and ground state.", "The gap in r²SCAN is typically 20 to 30% too narrow, by our tests."], "structure": {"cell": {"a": 9.914, "b": 8.341, "c": 7.779}, "sites": [["Cd", "4a", 0, 0.2339, 0], ["B", "4a", 0, 0.1746, 0.3861], ["B", "8b", 0.1326, 0.369, 0.5853], ["B", "8b", 0.2354, 0.2342, 0.3323], ["O", "4a", 0, 0.3194, 0.504], ["O", "8b", 0.1157, 0.1726, 0.2766], ["O", "8b", 0.1437, 0.2962, 0.7543], ["O", "8b", 0.2431, 0.3258, 0.476], ["F", "4a", 0, 0.0378, 0.4976], ["F", "8b", 0.1299, 0.4614, 0.1021]], "relaxed_in": "r²SCAN", "starting_structure": "a guess, made by putting other elements into another crystal's structure, and relaxing or resizing it with learned potentials"}, "values": {"r²SCAN_gap_without_the_coupling_eV": 5.33, "r²SCAN_gap_with_the_coupling_eV": 5.33, "valence_top_at": "Γ", "conduction_bottom_at": "Γ", "valence_spin_splitting_meV": 0, "valence_spin_splitting_coefficient_α_eV_Å": "under 0.05", "conduction_spin_splitting_meV": 0, "conduction_spin_splitting_coefficient_α_eV_Å": "under 0.05"}, "ground_state": {"method": "r²SCAN", "program": "dft", "energy_above_hull_meV_per_atom": 0, "magnetic_order": "none"}, "notes_on_the_results": {"notes": ["Without the coupling, neither edge is a threefold level that lies clear of the other bands, so no split-off energy is given.", "Spins at the valence edge: the band's two branches lie within 1 meV of each other. Near Γ they have no splitting that is linear in k, or one with a coefficient under 0.05 eV Å.", "Spins at the conduction edge: the band's two branches lie within 1 meV of each other. Near Γ they have no splitting that is linear in k, or one with a coefficient under 0.05 eV Å."]}, "run_times": {"this_property": ["r²SCAN+SOC single point with band energies (32 atoms, 32 k-points, with a search for the band edges over many further k-points): 2.0 min on 16 vCPUs (Intel Xeon)."]}}